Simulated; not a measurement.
{"material": "amorphous ZrO₂ on monolayer MoS₂", "family": "amorphous insulators on monolayer channels", "design": {"channel": "MoS2", "host": "Zr", "guest": null, "share": 0.4, "nitrogen": 0}, "what": "one periodic stack of amorphous ZrO₂ and monolayer MoS₂, with two interfaces", "formula": "Mo12Zr37H8O78S24", "method": "A stack is periodic, with one perfect trigonal prismatic sheet of 12 formula units between the two faces of a film of the insulator. The film was melted and quenched alone by the learned potential PET-MAD, with every mass set to 25 u, and four hydrogens on each face, which extra anions balance (two H₂O in an oxide). Restraints kept it within 21 Å, the anions apart, and each hydrogen on an anion near its face. That potential, with D3's dispersion, laid the sheet on the film and set the stack's height. Then r²SCAN+rVV10 relaxed its atoms for up to about eight steps at Γ, and r²SCAN at one other k-point lined up the sheet and the film's middle by the potentials at their atoms. The insulator's edges are medians over 6 cells of the glass alone, which PET-MAD quenched and r²SCAN relaxed. They are from PBE0 with 1/ε∞ of exact exchange, in one snapshot of PET-MAD's zero-point and 300 K vibrations. The sheet is cut from the 2H crystal, as r²SCAN+rVV10 relaxes that. Its edges are the free sheet's in HSE06, each moved as spin–orbit coupling moves r²SCAN's. The code is our DFT code, but for the crystal, the spin–orbit shifts and the glass's ε∞, which are VASP's.", "check_against_measurements": {"summary": "This method failed its check, against 20 barriers for holes by photoemission on MoS₂ and WS₂ of one or more layers. A change of insulator was 1.31 eV off (root mean square), where 0.5 was allowed and predicting no change gives 1.28. The values were 1.0 eV off, and the worst, one each of TiO₂ and ZnO, 2.5 eV. Three changes of channel on silica were 0.95 eV off, against 0.57. Six conduction edges by internal photoemission were from 0.4 eV too low to 1.4 eV too high. These figures are from before hydrogen was tethered to the anions in the melt. The channel's gap, which the barrier for electrons subtracts, is unchecked, as are the density, the permittivity and the bonds.", "properties": {}}, "caveats": ["The barriers rest on the dipoles of the film's faces, which the potential and the assumed amount of hydrogen set, and the standard errors leave that out. The potential feels no long-range field, and nothing keeps a film unpolarised. So a stack's barriers are for the film's middle, between faces whose own can differ by 2 eV. An insulator that is grown on a sheet may meet it quite differently, and its screening of the sheet's gap isn't included.", "A stack has a gap if r²SCAN gives it over 0.3 eV at its one k-point. The others are averaged in, and the mean is unsound if they are the majority.", "By our own rule, a cell is partly crystallised if its cations' strongest Bragg peak is over half a perfect crystal's. Glassy ones have 0.15 to 0.4 of it, and some lie between.", "The hybrid's gaps of these glasses can miss those of real films by about 2 eV either way. Silica's is 9.9 eV against a measured 8.9 (Afanas'ev and Stesmans, 2000).", "The quick quench leaves defects in some films, such as molecules of water, or silicon with under four anions."], "against_photoemission": "In this design's mean, the barrier for holes is 1.17 eV below one group's measured value. In this design's estimate for four sheets, against channels of more than one layer, the barrier for holes is 0.57 eV above one group's measured value. Those two groups' measurements conflict by about 1.7 eV, once the calculated change with thickness is allowed for.", "this_stack": {"electron_barrier_ev": 1.157, "hole_barrier_ev": 2.202, "r2scan_gap_at_one_k_point_ev": 2.129}, "mean_of_all_stacks": {"electron_barrier_ev": 1.768, "hole_barrier_ev": 1.591, "percent_with_a_gap": 100.0}, "partly_crystallised": false, "strongest_bragg_peak_of_the_cations": 0.354, "closest_pair_across_without_hydrogen": {"atoms": "S–O", "angstrom": 2.88}, "hydrogens_on_no_anion": 0, "quench_ps": 13.8, "structure_from_learned_potential": {"lattice_angstrom": [[11.0, 0.0, 0.0], [-5.5, 9.526, 0.0], [0.0, 0.0, 24.0]], "sites_fractional": [["Mo", 0.1712, 0.6701, 0.0573], ["S", 0.8372, 0.3354, 0.9935], ["S", 0.8394, 0.3345, 0.1229], ["Mo", 0.3377, 0.0013, 0.0581], ["S", 0.0029, 0.6687, 0.9934], ["S", 0.0059, 0.6701, 0.1231], ["Mo", 0.1712, 0.1678, 0.0579], ["S", 0.8369, 0.8345, 0.9938], ["S", 0.8387, 0.8365, 0.1233], ["Mo", 0.3371, 0.5018, 0.0582], ["S", 0.0041, 0.1673, 0.9931], ["S", 0.0052, 0.1695, 0.1227], ["Mo", 0.5042, 0.8367, 0.0584], ["S", 0.1718, 0.5028, 0.9928], ["S", 0.1698, 0.5039, 0.1215], ["Mo", 0.505, 0.3343, 0.0587], ["S", 0.1711, 0.001, 0.9931], ["S", 0.1712, 0.002, 0.1229], ["Mo", 0.6712, 0.6686, 0.0592], ["S", 0.339, 0.3354, 0.9935], ["S", 0.3378, 0.3347, 0.1227], ["Mo", 0.8375, 0.0017, 0.0583], ["S", 0.5043, 0.6697, 0.9947], ["S", 0.503, 0.6697, 0.1231], ["Mo", 0.6713, 0.1679, 0.0583], ["S", 0.3388, 0.8364, 0.993], ["S", 0.3368, 0.8352, 0.1228], ["Mo", 0.8385, 0.5016, 0.0591], ["S", 0.5049, 0.1683, 0.9936], ["S", 0.5044, 0.1675, 0.1232], ["Mo", 0.0044, 0.8355, 0.0582], ["S", 0.6722, 0.501, 0.9951], ["S", 0.671, 0.5015, 0.1241], ["Mo", 0.0045, 0.3351, 0.0574], ["S", 0.6713, 0.0018, 0.9936], ["S", 0.6714, 0.0023, 0.1231], ["O", 0.948, 0.1003, 0.8104], ["Zr", 0.2204, 0.9434, 0.8018], ["Zr", 0.9897, 0.567, 0.4502], ["O", 0.4637, 0.6742, 0.8326], ["O", 0.8709, 0.4018, 0.3929], ["O", 0.5181, 0.3007, 0.3657], ["O", 0.655, 0.9957, 0.6801], ["O", 0.9853, 0.6732, 0.5294], ["O", 0.9736, 0.5613, 0.672], ["O", 0.9328, 0.3252, 0.6208], ["Zr", 0.3937, 0.5466, 0.5683], ["O", 0.2449, 0.4574, 0.6335], ["Zr", 0.2191, 0.8324, 0.5473], ["O", 0.7306, 0.371, 0.2417], ["O", 0.569, 0.5812, 0.5217], ["Zr", 0.4468, 0.8074, 0.7878], ["Zr", 0.7645, 0.0449, 0.3308], ["O", 0.8938, 0.2145, 0.2903], ["O", 0.5174, 0.7383, 0.6119], ["Zr", 0.6148, 0.6246, 0.8115], ["Zr", 0.5944, 0.3825, 0.6364], ["Zr", 0.7891, 0.6664, 0.5142], ["O", 0.7174, 0.1903, 0.4787], ["O", 0.4455, 0.451, 0.7666], ["Zr", 0.5599, 0.3871, 0.2872], ["O", 0.2666, 0.3374, 0.5363], ["O", 0.3169, 0.8494, 0.8297], ["Zr", 0.8093, 0.7082, 0.3626], ["O", 0.7309, 0.5745, 0.6921], ["Zr", 0.4624, 0.0562, 0.3274], ["Zr", 0.0791, 0.2593, 0.6514], ["Zr", 0.3638, 0.5319, 0.7068], ["O", 0.2759, 0.0663, 0.3445], ["O", 0.9903, 0.427, 0.5156], ["O", 0.0111, 0.6925, 0.3805], ["O", 0.2844, 0.8469, 0.3421], ["O", 0.1039, 0.2275, 0.3977], ["O", 0.5149, 0.7911, 0.4203], ["O", 0.5166, 0.2923, 0.4787], ["Zr", 0.6584, 0.2952, 0.4248], ["O", 0.1396, 0.1161, 0.6504], ["O", 0.3536, 0.4116, 0.4282], ["O", 0.3618, 0.9229, 0.6262], ["Zr", 0.2951, 0.2499, 0.3692], ["O", 0.7646, 0.8454, 0.3161], ["Zr", 0.7894, 0.9584, 0.7515], ["O", 0.8928, 0.3715, 0.7602], ["Zr", 0.1649, 0.7468, 0.684], ["Zr", 0.1901, 0.6378, 0.342], ["O", 0.3754, 0.1449, 0.8119], ["O", 0.4815, 0.0544, 0.4168], ["O", 0.7561, 0.4748, 0.5826], ["O", 0.4983, 0.5032, 0.6411], ["O", 0.8507, 0.897, 0.6784], ["O", 0.3471, 0.6197, 0.3171], ["Zr", 0.8439, 0.1955, 0.5431], ["Zr", 0.9619, 0.5207, 0.5882], ["O", 0.4283, 0.9057, 0.526], ["O", 0.2056, 0.0848, 0.4493], ["Zr", 0.9692, 0.034, 0.4436], ["Zr", 0.6804, 0.7128, 0.6598], ["O", 0.3046, 0.6822, 0.7212], ["Zr", 0.1656, 0.3821, 0.4625], ["O", 0.4144, 0.244, 0.6937], ["Zr", 0.8628, 0.5401, 0.7448], ["O", 0.9989, 0.1985, 0.4943], ["Zr", 0.9783, 0.9425, 0.5983], ["Zr", 0.8601, 0.3755, 0.3077], ["Zr", 0.5053, 0.3055, 0.7675], ["O", 0.6373, 0.9756, 0.7892], ["O", 0.6736, 0.165, 0.6027], ["O", 0.9874, 0.9088, 0.3842], ["O", 0.2662, 0.9522, 0.7202], ["O", 0.6926, 0.9808, 0.536], ["O", 0.7812, 0.5127, 0.4594], ["O", 0.2119, 0.0162, 0.5582], ["O", 0.5656, 0.7174, 0.7284], ["O", 0.6787, 0.1803, 0.3467], ["Zr", 0.513, 0.6176, 0.4412], ["Zr", 0.5505, 0.9407, 0.6015], ["O", 0.7409, 0.7278, 0.4407], ["O", 0.1116, 0.4183, 0.8521], ["O", 0.0555, 0.9415, 0.8385], ["O", 0.1414, 0.5249, 0.4143], ["O", 0.9402, 0.9038, 0.5119], ["O", 0.0476, 0.7186, 0.7591], ["Zr", 0.5472, 0.7163, 0.3015], ["O", 0.9197, 0.1697, 0.7124], ["O", 0.173, 0.6663, 0.5985], ["O", 0.6271, 0.5928, 0.8908], ["O", 0.5656, 0.923, 0.301], ["O", 0.0495, 0.5281, 0.2863], ["Zr", 0.2966, 0.0693, 0.6456], ["O", 0.5527, 0.5763, 0.2436], ["O", 0.6665, 0.3119, 0.7044], ["O", 0.6908, 0.4759, 0.7984], ["Zr", 0.3379, 0.207, 0.5138], ["O", 0.7614, 0.5299, 0.3206], ["O", 0.9393, 0.107, 0.5959], ["O", 0.7925, 0.8034, 0.7941], ["O", 0.1758, 0.3636, 0.7316], ["Zr", 0.1712, 0.9038, 0.3987], ["O", 0.3546, 0.3411, 0.298], ["O", 0.0919, 0.8504, 0.6332], ["O", 0.799, 0.7477, 0.5911], ["O", 0.5795, 0.6025, 0.3596], ["O", 0.442, 0.2271, 0.5905], ["O", 0.3336, 0.5851, 0.4967], ["O", 0.7898, 0.0235, 0.4132], ["O", 0.1862, 0.7897, 0.4639], ["O", 0.4857, 0.1817, 0.2655], ["Zr", 0.0222, 0.3074, 0.7875], ["Zr", 0.7652, 0.2057, 0.6795], ["Zr", 0.5751, 0.9702, 0.4625], ["O", 0.2527, 0.4332, 0.2217], ["H", 0.6824, 0.2835, 0.2215], ["H", 0.27, 0.3854, 0.2527], ["H", 0.4614, 0.5331, 0.2246], ["H", 0.1922, 0.4648, 0.2369], ["H", 0.996, 0.0555, 0.8299], ["H", 0.959, 0.8687, 0.83], ["H", 0.5796, 0.6222, 0.9165], ["H", 0.1594, 0.4735, 0.8843]]}, "structure_after_r2scan": {"lattice_angstrom": [[11.0, 0.0, 0.0], [-5.5, 9.526, 0.0], [0.0, 0.0, 24.0]], "sites_fractional": [["Mo", 0.2393, 0.7361, 0.0541], ["S", 0.9061, 0.4025, 0.9894], ["S", 0.9065, 0.4018, 0.1198], ["Mo", 0.4053, 0.0689, 0.0545], ["S", 0.0719, 0.7353, 0.9893], ["S", 0.0732, 0.7362, 0.1196], ["Mo", 0.238, 0.2344, 0.0551], ["S", 0.9046, 0.901, 0.9894], ["S", 0.9062, 0.9025, 0.1199], ["Mo", 0.4053, 0.5687, 0.0554], ["S", 0.0722, 0.2348, 0.9894], ["S", 0.0712, 0.2347, 0.1197], ["Mo", 0.5721, 0.9033, 0.0552], ["S", 0.2402, 0.569, 0.9893], ["S", 0.238, 0.5701, 0.1192], ["Mo", 0.5734, 0.4029, 0.0547], ["S", 0.2385, 0.0687, 0.9894], ["S", 0.2385, 0.068, 0.1199], ["Mo", 0.7394, 0.7353, 0.0553], ["S", 0.4046, 0.4009, 0.9906], ["S", 0.4059, 0.4012, 0.1197], ["Mo", 0.9055, 0.0684, 0.0545], ["S", 0.573, 0.7372, 0.9911], ["S", 0.572, 0.7364, 0.1205], ["Mo", 0.7397, 0.2358, 0.0546], ["S", 0.4063, 0.9031, 0.9893], ["S", 0.4048, 0.9025, 0.1199], ["Mo", 0.9063, 0.5688, 0.055], ["S", 0.5729, 0.2362, 0.9895], ["S", 0.5726, 0.2352, 0.1192], ["Mo", 0.0721, 0.9021, 0.0545], ["S", 0.7408, 0.5695, 0.9901], ["S", 0.74, 0.5689, 0.1202], ["Mo", 0.0726, 0.402, 0.0544], ["S", 0.7388, 0.0688, 0.9896], ["S", 0.7398, 0.0696, 0.12], ["O", 0.9297, 0.0811, 0.8122], ["Zr", 0.1966, 0.9212, 0.8035], ["Zr", 0.9676, 0.5463, 0.4515], ["O", 0.4292, 0.6433, 0.8293], ["O", 0.8492, 0.3827, 0.3942], ["O", 0.4965, 0.2817, 0.3668], ["O", 0.6287, 0.9715, 0.6809], ["O", 0.9644, 0.6531, 0.5315], ["O", 0.9532, 0.5411, 0.6747], ["O", 0.911, 0.3048, 0.6221], ["Zr", 0.3723, 0.5249, 0.5691], ["O", 0.2241, 0.4351, 0.6348], ["Zr", 0.1966, 0.8117, 0.5488], ["O", 0.7105, 0.3524, 0.2428], ["O", 0.5484, 0.5621, 0.5224], ["Zr", 0.4242, 0.7881, 0.7878], ["Zr", 0.7445, 0.0264, 0.3312], ["O", 0.8752, 0.1976, 0.2918], ["O", 0.4952, 0.7164, 0.6132], ["Zr", 0.5921, 0.6041, 0.8112], ["Zr", 0.5743, 0.3638, 0.6394], ["Zr", 0.768, 0.6458, 0.5156], ["O", 0.6974, 0.17, 0.4795], ["O", 0.4244, 0.4289, 0.7661], ["Zr", 0.5402, 0.3687, 0.2882], ["O", 0.2455, 0.3168, 0.5365], ["O", 0.297, 0.8301, 0.8305], ["Zr", 0.7907, 0.6913, 0.3627], ["O", 0.7076, 0.5541, 0.6944], ["Zr", 0.4412, 0.0363, 0.3278], ["Zr", 0.056, 0.2395, 0.6539], ["Zr", 0.3414, 0.5118, 0.708], ["O", 0.2555, 0.0466, 0.3457], ["O", 0.9676, 0.4061, 0.5173], ["O", 0.9878, 0.6741, 0.3834], ["O", 0.263, 0.8268, 0.3442], ["O", 0.0825, 0.2066, 0.3991], ["O", 0.4926, 0.7694, 0.4227], ["O", 0.4948, 0.2709, 0.4799], ["Zr", 0.6364, 0.2748, 0.4259], ["O", 0.1193, 0.0981, 0.6519], ["O", 0.3328, 0.3927, 0.4281], ["O", 0.339, 0.9017, 0.6275], ["Zr", 0.2733, 0.2305, 0.3691], ["O", 0.7451, 0.8276, 0.3161], ["Zr", 0.7695, 0.9386, 0.7543], ["O", 0.8859, 0.3692, 0.7729], ["Zr", 0.1453, 0.7284, 0.6851], ["Zr", 0.174, 0.6189, 0.3435], ["O", 0.3502, 0.1236, 0.8128], ["O", 0.4607, 0.0344, 0.4176], ["O", 0.735, 0.4531, 0.5855], ["O", 0.4773, 0.4831, 0.6422], ["O", 0.8292, 0.8778, 0.6806], ["O", 0.3296, 0.6027, 0.3157], ["Zr", 0.8233, 0.1753, 0.5438], ["Zr", 0.9406, 0.5002, 0.5905], ["O", 0.4066, 0.8858, 0.527], ["O", 0.1846, 0.0644, 0.451], ["Zr", 0.9478, 0.013, 0.445], ["Zr", 0.6588, 0.6926, 0.6611], ["O", 0.2851, 0.6646, 0.7211], ["Zr", 0.1445, 0.3618, 0.4634], ["O", 0.4004, 0.2207, 0.6958], ["Zr", 0.8457, 0.523, 0.7483], ["O", 0.9778, 0.1777, 0.4956], ["Zr", 0.9559, 0.922, 0.6003], ["Zr", 0.8401, 0.3576, 0.3088], ["Zr", 0.4856, 0.2842, 0.7705], ["O", 0.6168, 0.9539, 0.7907], ["O", 0.6505, 0.1418, 0.603], ["O", 0.9679, 0.8919, 0.3851], ["O", 0.246, 0.9324, 0.7215], ["O", 0.6707, 0.9593, 0.5369], ["O", 0.7595, 0.4898, 0.4628], ["O", 0.1919, 0.9957, 0.5595], ["O", 0.5467, 0.698, 0.7303], ["O", 0.6583, 0.1613, 0.3477], ["Zr", 0.4931, 0.5968, 0.4414], ["Zr", 0.5266, 0.9174, 0.6017], ["O", 0.7212, 0.7052, 0.4411], ["O", 0.1319, 0.402, 0.8513], ["O", 0.0353, 0.9211, 0.8427], ["O", 0.1203, 0.5046, 0.4158], ["O", 0.9173, 0.8836, 0.5139], ["O", 0.0287, 0.7041, 0.7606], ["Zr", 0.5292, 0.6974, 0.2996], ["O", 0.8956, 0.1545, 0.7155], ["O", 0.1515, 0.6458, 0.6004], ["O", 0.583, 0.5682, 0.8913], ["O", 0.5454, 0.9033, 0.302], ["O", 0.0298, 0.5119, 0.2891], ["Zr", 0.2754, 0.0495, 0.6472], ["O", 0.5409, 0.5557, 0.2437], ["O", 0.655, 0.296, 0.7074], ["O", 0.6695, 0.4591, 0.8006], ["Zr", 0.3171, 0.186, 0.5155], ["O", 0.7408, 0.5095, 0.3229], ["O", 0.9164, 0.0864, 0.5981], ["O", 0.7714, 0.7845, 0.7977], ["O", 0.1531, 0.345, 0.7324], ["Zr", 0.1511, 0.8847, 0.4005], ["O", 0.3339, 0.323, 0.2985], ["O", 0.071, 0.8314, 0.6345], ["O", 0.7787, 0.7267, 0.5932], ["O", 0.5595, 0.5859, 0.3593], ["O", 0.4203, 0.2092, 0.5926], ["O", 0.312, 0.5634, 0.4978], ["O", 0.768, 0.0017, 0.4139], ["O", 0.1647, 0.7688, 0.4654], ["O", 0.465, 0.1629, 0.2668], ["Zr", 0.0071, 0.2914, 0.7923], ["Zr", 0.7387, 0.1798, 0.6791], ["Zr", 0.554, 0.9504, 0.4635], ["O", 0.2455, 0.4232, 0.2175], ["H", 0.6623, 0.2662, 0.2215], ["H", 0.2559, 0.3726, 0.2494], ["H", 0.4561, 0.5159, 0.2205], ["H", 0.1846, 0.4564, 0.2309], ["H", 0.9766, 0.037, 0.8329], ["H", 0.9379, 0.8494, 0.8353], ["H", 0.5158, 0.5826, 0.912], ["H", 0.2264, 0.4663, 0.8645]]}, "definitions": "The barrier for holes is the channel's valence edge less the insulator's, and that for electrons is the insulator's conduction edge less the channel's. By our own rule, the glass's valence edge passes over one filled level for every 20 anions, which in oxides usually puts it 0.2 to 0.7 eV under the highest, and with nitrogen can put it further. Its conduction edge passes over up to as many empty levels that are spread over fewer than ten atoms.", "run_times": ["r²SCAN and HSE06 on the channel in our DFT code, 2 runs (3 to 12 atoms): 8 to 30 s each on 16 vCPUs (AMD EPYC, Intel Xeon).", "melt, quench and vibrations of the glass with PET-MAD, 6 runs (99 atoms): 888 to 1,535 s each on 4 vCPUs (AMD EPYC, Intel Xeon).", "r²SCAN relaxation of the glass in our DFT code, 6 runs (99 atoms): 70 to 394 s each on 16 vCPUs (AMD EPYC, Intel Xeon).", "levels of the glass in our DFT code, once with HSE06 and twice with dielectric-dependent PBE0, 6 runs (99 atoms): 195 to 486 s each on 16 vCPUs (AMD EPYC, Intel Xeon).", "melt and quench of the film with PET-MAD, 16 runs (123 atoms): 1,994 to 2,267 s each on 4 vCPUs (AMD EPYC).", "relaxation of the sheet on the film with PET-MAD and D3, 16 runs (159 atoms): 341 to 618 s each on 4 vCPUs (AMD EPYC).", "r²SCAN+rVV10 relaxation of the stack in our DFT code, 16 runs (159 atoms): 67 to 252 s each on 16 vCPUs (AMD EPYC, Intel Xeon)."]}